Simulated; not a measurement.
{"formula": "BaNp2S4", "space_group": "Cmcm", "property": "Bader charges", "method": {"name": "r²SCAN+rVV10, with Bader's analysis of the density", "program": "our DFT code", "known_error": "In our tests on over 100 crystals, our DFT code's and VASP's mean charges of an element differed by 0.01 e in the median, and by about 0.3 e at most, in perchlorates, where our DFT code's match a calculation with all the electrons."}, "notes": ["Sites are numbered by element in the order of the structure's list, and are given only where an element's atoms differ by 0.05 e or more.", "A Bader charge is not an oxidation state: in a salt it's usually smaller, and in an alloy it also counts how the atoms share the space.", "Our own script averages the atoms' charges, and gives any maximum of the density on a bond between two like atoms of a non-metal or metalloid to those atoms.", "Electrons between the atoms, as in an electride, count as an atom's unless the density has a maximum there.", "The values leave out spin–orbit coupling.", "The remaining notes are on the crystal's structure and ground state.", "A partly filled 5f shell has several states in r²SCAN, and a calculation can end in one that is up to 0.1 eV per atom above the lowest, with another gap and another ranking of the magnetic orders.", "The ground state's moments on neptunium are the spins alone, without the orbital moments that spin–orbit coupling brings. The real moments on neptunium, and their order, may be quite different, or they may vanish.", "r²SCAN puts the filled 5f levels of neptunium too high and the empty ones too low, which can close a gap, and then makes its magnetic order unreliable.", "r²SCAN+rVV10 can give a metal moments that are too large, or that the real one lacks, and can choose the wrong order."], "caution": "The crystal's structure or ground state is in some doubt; see the notes after the results.", "values": {"mean_charges_e": {"Ba": 1.48, "Np": 1.87, "S": -1.31}, "charges_of_unlike_sites_e": {"S1": -1.34, "S2": -1.29, "S3": -1.3}, "mean_basin_volumes_Å3": {"Ba": 26.4, "Np": 21.1, "S": 30.3}}, "structure": {"cell": {"a": 4.121, "b": 13.518, "c": 13.643}, "sites": [["Ba", "4c", 0, 0.1122, 0.25], ["Np", "8f", 0, 0.3672, 0.0661], ["S", "4a", 0, 0, 0], ["S", "4c", 0, 0.4442, 0.25], ["S", "8f", 0, 0.2659, 0.6131]], "relaxed_in": "r²SCAN+rVV10", "starting_structure": "a calculated one from the Alexandria database"}, "ground_state": {"method": "r²SCAN+rVV10", "program": "our DFT code", "energy_above_hull_meV_per_atom": 26, "magnetic_order": "ferromagnetic", "kind_of_order_is_decided_in_this_method": false}, "notes_on_the_results": {"notes": ["The remaining notes are on the crystal's structure and ground state.", "The magnetic order is undecided, since the lowest states are too close to rank with confidence.", "The ground state's bands, in r²SCAN+rVV10, touch or overlap only slightly, and that functional can close a real gap.", "Spin–orbit coupling takes the ground state's density of states at the Fermi level from 0.07 to 0.15 per eV per atom."]}, "run_times": {"this_property": ["Our DFT code, r²SCAN+rVV10 single point with Bader charges (14 atoms, 240 k-points, spin-polarised): 58 s on 16 vCPUs (AMD EPYC)."]}}